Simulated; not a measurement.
{"formula": "Ti(CO3)2", "space_group": "P2_1/c", "property": "lattice thermal conductivity", "of": {"temperature_K": 300}, "method": {"name": "the phonons' Boltzmann equation with three-phonon, four-phonon and isotope scattering, and wave-like tunnelling between branches, on forces from r²SCAN", "program": "The DFT code, phono3py 4.13 and FourPhonon 1.3, with our own scripts for the force constants", "known_error": "In our tests near 300 K, some in PBEsol, crystals that were too anharmonic for this method or had imaginary modes came out at 0.3 to 4 times the measured value."}, "notes": ["The crystal is taken as perfectly ordered, and any mixing of its elements on one kind of site, as in a solid solution, would usually lower the conductivity, and greatly if their masses differ widely.", "An element's sites are numbered in the order in which the structure lists them.", "Wavevectors q are in the reciprocal axes of the conventional cell.", "The remaining notes are on the crystal's structure and ground state.", "The gap in r²SCAN is typically 20 to 30% too narrow, by our tests."], "caution": "Some of these results are doubtful; see the notes after them.", "values": {"conductivity_W_per_m_K": null}, "structure": {"cell": {"a": 4.716, "b": 8.043, "c": 6.383, "beta": 120.23}, "sites": [["Ti", "2a", 0, 0, 0], ["C", "4e", 0.3687, 0.1926, 0.7989], ["O", "4e", 0.2077, 0.0734, 0.8235], ["O", "4e", 0.2385, 0.1622, 0.2451], ["O", "4e", 0.3503, 0.6704, 0.6759]], "relaxed_in": "r²SCAN", "starting_structure": "a calculated one from the Open Quantum Materials Database"}, "ground_state": {"method": "r²SCAN", "program": "dft", "energy_above_hull_meV_per_atom": 47, "magnetic_order": "none"}, "notes_on_the_results": {"notes": ["The conductivity isn't settled, since the calculation gives its phonons a mean width of 8.4% of their frequencies, which is too wide for the method, whose limit is 8%. That width may be the method's error, since the crystal has stiff bonds, with phonons up to 1646 cm⁻¹, and where such bonds swing, as in a molecular ion, this method can overstate four-phonon scattering. Without four-phonon scattering, whose calculated rates are unsure once they are so high, the mean width would be 3.5%. The fitted force constants give no imaginary phonon.", "The solution itself came to 1.78 W/(m K), as a mean over directions. That and the figures below may be far off, and count as no values. In our tests, crystals that were too anharmonic mostly came out at 0.4 to 0.9 times their measured conductivities, but CuI at 4 times. The force constants were fitted to the forces in 78 randomly displaced supercells, with Born charges found by perturbation theory with r²SCAN.", "By direction, the solution came to 2.01 W/(m K) along a, 2.51 along b and 0.81 along c, and its principal values are 0.71, 2.11 and 2.51. The lowest lies 15° from c.", "The heat capacity is 2.10 MJ/(m³ K). In displacements as large as classical thermal motion's, the cubic forces are 13% of the harmonic ones. The strongest bonds set that figure, which says little of a loosely held atom. Over all the modes, most of which carry little heat, the phonons' widths are on average 8.4% of their frequencies, and would be 3.5% without four-phonon scattering. Four-phonon collisions make 40% of the scattering of those that carry the heat.", "Half of the heat is carried by phonons below 122 cm⁻¹, and nine tenths below 416, in a spectrum that reaches 1646 and whose widest gap runs from 820 to 1169. Half is carried by free paths of over 1.8 nm, in modes that hold 5.8% of the heat capacity. Half is carried by phonons that are faster than 3.0 km/s, and half by those that live longer than 0.60 ps. These medians follow whichever modes still carry the heat, so more scattering can raise them. Those figures are of the mean over directions. In the worst one, half of the heat is carried by modes that hold 6.4% of the heat capacity, and the carriers' velocities have a median component that way of 1.1 km/s, and their lifetimes a median of 0.47 ps. In the best, those are 2.7%, 2.9 km/s and 0.65 ps.", "By frequency, in steps of 50 cm⁻¹ from zero, the shares of the heat are 17, 24, 19, 10, 7, 4, 4, 3, 5 and 4%, with 3% above 500. By branch, counted from the lowest at each wavevector, the first 6 carry 7, 2, 19, 7, 10 and 7%, and the other 48 together 47%.", "These are the 8 modes with the largest shares of the heat on this mesh of 385 wavevectors, each with its number of equivalent wavevectors, its frequency, speed and lifetime, and their joint share: branch 3 at q = (0, 1/5, 0), ×2, 43 cm⁻¹, 4.8 km/s, 8.0 ps, 3.5%; branch 3 at q = (1/11, 1/5, 0), ×4, 52 cm⁻¹, 4.2 km/s, 5.0 ps, 2.6%; branch 3 at q = (0, 1/5, 1/7), ×4, 44 cm⁻¹, 4.2 km/s, 4.8 ps, 2.5%; branch 3 at q = (1/11, 0, 0), ×2, 36 cm⁻¹, 4.3 km/s, 6.2 ps, 1.8%; branch 3 at q = (1/11, 1/5, −1/7), ×4, 51 cm⁻¹, 3.8 km/s, 3.7 ps, 1.6%; branch 3 at q = (0, 0, 1/7), ×2, 30 cm⁻¹, 3.9 km/s, 3.9 ps, 1.0%; branch 5 at q = (1/11, 1/5, −2/7), ×4, 80 cm⁻¹, 4.6 km/s, 1.6 ps, 0.8%; branch 5 at q = (2/11, 0, −1/7), ×2, 98 cm⁻¹, 6.9 km/s, 1.2 ps, 0.7%. The modes nearest Γ also stand for the longer waves that the mesh misses, so their shares, and those of the lowest frequencies, depend on the mesh. The four-phonon rates are sampled at random, so the lifetime and share of a mode that is scattered mostly that way can be far off.", "It would be 74% higher without four-phonon scattering, the same with one isotope of each element, and the same by relaxation times, which treat every collision as resisting the flow. Tunnelling between modes gives 38% of it, or 0.68 W/(m K), which is left out of the shares of the heat above. Our own correction for the longest sound waves, which phono3py's mesh samples poorly, gives 5% of the conductivity. In grains of 100 nm, whose walls scatter every phonon, it is 1.72 W/(m K), or 97% as much. Of the heat in those grains, tunnelling aside, half is carried below 127 cm⁻¹ and nine tenths below 419, and the lowest three branches carry 26%. With the bulk crystal's tunnelling, the conductivity within such a grain is 1.96 W/(m K) along a, 2.40 along b and 0.80 along c. Tunnelling isn't calculated again for the mean values without four-phonon scattering, with one isotope of each element and in grains, but is held at 0.68 W/(m K).", "By the fitted force constants, the lowest optical mode at Γ is 33 cm⁻¹, with 81% of its kinetic energy on O (33% on O2 and 30% on O3) and 19% on C; and the lowest mode of the waves that double the cell, at q = (0, 1/2, 0), is 45 cm⁻¹, moving the atoms mostly along c, with 64% of its kinetic energy on O (25% on O1 and 23% on O2) and 31% on Ti. Under 40 cm⁻¹ the fit can be off by tens of cm⁻¹, and can hide a weak instability.", "At 300 K its phonons are strongly damped. Heat then also shifts their frequencies, which is left out, and can change the value by a third or more. The widths and the four-phonon share may be too high, and the conductivity too low, since the crystal has stiff bonds, with phonons up to 1646 cm⁻¹, and where such bonds swing, as in a molecular ion, this method can overstate four-phonon scattering.", "A separate calculation of its harmonic spectrum, by frozen waves, found no imaginary mode at its own wavevectors."]}, "run_times": {"this_property": ["Drawing of randomly displaced supercells: 2 s on 4 vCPUs (AMD EPYC).", "r²SCAN single point, 34 runs: from 9 s to 68 s (both of those: 72 atoms, 4 k-points) on 4 vCPUs, summing to 12 min.", "r²SCAN single point, 48 runs: from 6 s (90 atoms, 4 k-points) to 28 s (90 atoms, 2×2×2 k-mesh) on 16 vCPUs, summing to 9.5 min.", "r²SCAN DFPT permittivity and Born charges with their ground state (18 atoms, 90 k-points, further k-points of its own for the field's response): 9 s on 16 vCPUs (AMD EPYC).", "phono3py and FourPhonon, phonon Boltzmann transport with three-phonon scattering and randomly sampled four-phonon processes, after a fit of force constants to given forces (18 atoms, 385 three-phonon q-points): 4.7 min on 16 vCPUs (AMD EPYC).", "Together these used 4.6 vCPU-hours."]}}